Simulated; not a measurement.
{"formula": "MnTiO3", "space_group": "R-3", "property": "the band gap in the modified Becke–Johnson potential, a semilocal stand-in for a hybrid", "method": {"name": "the mBJ potential, starting from the crystal as relaxed in r²SCAN+U (U = 1.7 eV on Mn and 1.4 eV on Ti)", "program": "VASP 6.6.1", "run_in": "mBJ", "in_general": "Tran and Blaha's potential (2009) is made for gaps. It is self-consistent on the ground state's structure and magnetic order, without spin–orbit coupling. In our tests against measured gaps, it erred by 0.2 eV without bias for 29 common s–p semiconductors, where r²SCAN was 0.55 too low. mBJ averaged 0.7 too low for wide-gap insulators, 0.4 for empty d shells and 1.3 for copper(I). Open d shells can be far off. VASP gives the potential and its levels, and our own scripts find the band edges.", "caveats": ["The authors of mBJ fitted its two parameters to the measured band gaps of 23 solids, and this crystal may have been among them."]}, "structure": {"cell": {"a": 5.143, "c": 14.29}, "sites": [["Mn", "6c", 0, 0, 0.1408], ["Ti", "6c", 0, 0, 0.3525], ["O", "18f", 0.015, 0.3775, 0.9227]], "relaxed_in": "r²SCAN+U (U = 1.7 eV on Mn and 1.4 eV on Ti)", "starting_structure": "a measured one from the Crystallography Open Database"}, "values": {"band_gap_in_mBJ_in_eV": 2.23, "excess_of_the_least_direct_gap_over_the_band_gap_in_mBJ_in_eV": 0.05}, "notes_on_the_results": {"notes": ["Band gap in mBJ, by VASP, on the structure and in the magnetic order that r²SCAN+U gave: 2.23 eV, indirect, from a point near k = (0.45, −0.04, 0.76) to the zone-boundary point k = (0, 0.5, 1). The least direct gap is 2.28 eV, at a point near k = (0.5, 0, 0.14). Here k is in the reciprocal axes of the conventional cell.", "The potential's strength c, which follows from the cell's mean of |∇ρ|/ρ, is 1.42. Becke and Johnson's own potential has c = 1.", "Band gap in r²SCAN+U itself, by our DFT code in the ground state: 2.64 eV, indirect, from a point near k = (0.43, −0.03, 0.73) to a point near k = (0.09, 0.39, 0.54).", "Moments within atomic spheres in mBJ: Mn 4.23 μB (r²SCAN+U has 4.15)."]}, "run_times": {"this_calculation": ["VASP, mBJ ground state and band-edge search, including its r²SCAN start (10 atoms, 98 k-points, spin-polarised): 9.5 min on 16 vCPUs (AMD EPYC)."]}}